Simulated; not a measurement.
{"material": "monolayer HfSe₂ on TaC(100)", "family": "contacts to monolayer semiconductors", "design": {"channel": "HfSe2", "contact": "TaC", "face": null}, "system": "monolayer HfSe₂ on TaC(100)", "channel": "HfSe₂", "contact": "TaC", "contact_structure": "rock salt", "contact_face": "(100)", "method": "One unstrained sheet on a slab of the contact, relaxed in r²SCAN+rVV10 by our DFT code, with 0.1 eV of Gaussian smearing, from a structure that the learned potential PET-MAD had chosen and relaxed. The free sheet's HSE06 band edges, with spin–orbit shifts from r²SCAN in VASP, are placed by the electrostatic potential at the sheet's innermost atoms. The values are the cells' weighted mean.", "check_against_measurements": {"summary": "Against published spectra of 18 monolayers on clean conductors (such as those of Bruix et al.), hole barriers were 0.20 eV off (root mean square, and 0.64 at worst), and the change from one channel to another 0.13 eV off, while three monolayer transistors' electron barriers (Xing et al. and Liu et al.) were 0.16 to 0.63 eV under the calculated ones. The change from one contact to another is much less sure: in those spectra it was 0.23 eV off, no better than predicting no change (0.20), and in devices, mostly of thicker flakes that were calculated as one sheet, it was 0.34 eV off against 0.42, a gain that rests on one laboratory's series, with only 5 of 14 large calculated changes measured at half their size or more. One more measured contact gave no result, as its relaxation didn't settle. A later comparison, with one spectrum each of MoSSe, WSSe, PtTe₂, phosphorene, arsenene and PbI₂ (such as that of Sakano et al.), was worse: their hole barriers were 0.38 eV off (0.73 for phosphorene), and a change of channel 0.41 eV, against 0.73 for predicting none. Beyond those, only the dichalcogenides of Mo and W, PtSe₂, InSe and GaSe were compared. The other properties, the metallic compounds and most of the other contacts weren't.", "properties": {"electron barrier": {"bar": "missed, with an error of 0.23 eV in a change of contact in spectra, against 0.20 for predicting no change, though it met the bar in devices and, over all the spectra, for a change of channel", "least_change_taken_as_resolved": "0.45 eV"}, "hole barrier": {"bar": "missed, with an error of 0.23 eV in a change of contact in spectra, against 0.20 for predicting no change, though it met the bar in devices and, over all the spectra, for a change of channel", "least_change_taken_as_resolved": "0.45 eV"}}, "failed": {"a barrier's change between two contacts, against spectra": "an error in a change of 0.23 eV, against a bar of 0.40 and 0.20 for predicting no change, though it beat that against devices"}}, "limits": "This is an ideal, clean and static contact to an undoped sheet, unlike a metal that is evaporated straight onto one. The free sheet's edges are moved rigidly, which leaves out the contact's screening of the gap and the mixing of their states. Barriers read from transistors can be far lower. Only pure Fe, Co and Ni have spin, and no charge density wave is looked for. The sheet can shift one thin slab's work function by up to about 0.3 eV.", "caution": "Some of these results are doubtful; see the notes after them.", "definitions": "The electron barrier is the sheet's conduction edge less the Fermi level, and the hole barrier the Fermi level less its valence edge. The spacing is between the two facing planes of atoms. The work of separation parts the two without letting either relax.", "free_sheet": {"structure": "1T", "lattice_A": [3.754, 3.754], "ionisation_energy_eV": 5.908, "electron_affinity_eV": 4.772}, "values": {"electron_barrier_eV": 0.193, "hole_barrier_eV": 0.943, "work_function_of_slab_underside_eV": 3.682, "vacuum_level_change_on_adding_sheet_eV": 1.125, "rigid_work_of_separation_J_per_m2": 0.96, "spacing_between_outer_planes_A": 2.837}, "cells": [{"contact_thickness": "4 planes", "contact_strains": [0.0324, -0.0066], "area_A2": 61.04, "weight": 0.5, "values": {"electron_barrier_eV": 0.188, "hole_barrier_eV": 0.948, "work_function_of_slab_underside_eV": 3.67, "vacuum_level_change_on_adding_sheet_eV": 1.13, "rigid_work_of_separation_J_per_m2": 0.955, "spacing_between_outer_planes_A": 2.847}, "largest_force_eV_per_A": 0.009, "structure_from_learned_potential": {"cell_A": [[-0.0, 6.503, 0.0], [-9.386, -3.251, 0.0], [0.0, 0.0, 26.733]], "symbols": ["Hf", "Se", "Se", "Hf", "Se", "Se", "Hf", "Se", "Se", "Hf", "Se", "Se", "Hf", "Se", "Se", "Ta", "Ta", "Ta", "Ta", "Ta", "Ta", "C", "C", "C", "C", "C", "C", "Ta", "Ta", "Ta", "Ta", "Ta", "Ta", "C", "C", "C", "C", "C", "C", "Ta", "Ta", "Ta", "Ta", "Ta", "Ta", "C", "C", "C", "C", "C", "C", "Ta", "Ta", "Ta", "Ta", "Ta", "Ta", "C", "C", "C", "C", "C", "C"], "positions_A": [[-7.823, 5.436, 18.216], [-7.82, 7.619, 19.727], [-5.976, 6.513, 16.569], [-4.071, 5.429, 18.196], [-4.076, 7.606, 19.728], [-2.251, 6.527, 16.581], [-5.937, 8.688, 18.175], [-5.934, 10.847, 19.733], [-4.007, 9.779, 16.58], [-0.318, 5.437, 18.174], [-0.322, 7.595, 19.733], [1.566, 6.533, 16.634], [-2.188, 8.681, 18.196], [-2.179, 10.858, 19.727], [-0.283, 9.765, 16.569], [0.022, -0.001, 13.596], [-3.084, 0.002, 13.627], [-6.236, 0.001, 13.645], [-0.019, 3.253, 13.645], [-3.172, 3.253, 13.627], [-6.279, 3.25, 13.596], [-7.822, -1.621, 13.767], [-1.564, 1.63, 13.769], [-4.69, 1.619, 13.774], [-7.822, 1.62, 13.773], [-1.567, 4.871, 13.773], [-4.694, 4.882, 13.77], [-7.822, 1.626, 11.464], [-1.564, 4.877, 11.464], [-4.693, 4.877, 11.464], [-7.822, -1.626, 11.464], [-1.564, 1.626, 11.464], [-4.693, 1.626, 11.464], [-6.257, 3.252, 11.551], [0.0, 0.0, 11.551], [-3.129, 0.0, 11.551], [-6.257, 0.0, 11.551], [0.0, 3.252, 11.551], [-3.129, 3.252, 11.551], [-6.257, 0.0, 9.356], [0.0, 3.252, 9.356], [-3.129, 3.252, 9.356], [-6.257, 3.252, 9.356], [0.0, 0.0, 9.356], [-3.129, 0.0, 9.356], [-4.693, 1.626, 9.245], [-7.822, 1.626, 9.245], [-1.564, 4.877, 9.245], [-4.693, -1.626, 9.245], [-7.822, -1.626, 9.245], [-1.564, 1.626, 9.245], [-4.693, -1.626, 7.204], [-7.822, -1.626, 7.204], [-1.564, 1.626, 7.204], [-4.693, 1.626, 7.204], [-7.822, 1.626, 7.204], [-1.564, 4.877, 7.204], [-3.129, 0.0, 7.0], [-6.257, 0.0, 7.0], [0.0, 3.252, 7.0], [-3.129, 3.252, 7.0], [-6.257, 3.252, 7.0], [0.0, 0.0, 7.0]]}, "structure_after_dft": {"cell_A": [[-0.0, 6.503, 0.0], [-9.386, -3.251, 0.0], [0.0, 0.0, 26.733]], "symbols": ["Hf", "Se", "Se", "Hf", "Se", "Se", "Hf", "Se", "Se", "Hf", "Se", "Se", "Hf", "Se", "Se", "Ta", "Ta", "Ta", "Ta", "Ta", "Ta", "C", "C", "C", "C", "C", "C", "Ta", "Ta", "Ta", "Ta", "Ta", "Ta", "C", "C", "C", "C", "C", "C", "Ta", "Ta", "Ta", "Ta", "Ta", "Ta", "C", "C", "C", "C", "C", "C", "Ta", "Ta", "Ta", "Ta", "Ta", "Ta", "C", "C", "C", "C", "C", "C"], "positions_A": [[-7.819, 5.413, 18.168], [-7.819, 7.596, 19.659], [-5.972, 6.485, 16.528], [-4.069, 5.41, 18.151], [-4.079, 7.582, 19.67], [-2.251, 6.507, 16.534], [-5.939, 8.668, 18.105], [-5.936, 10.811, 19.68], [-4.002, 9.757, 16.533], [-0.312, 5.417, 18.105], [-0.315, 7.559, 19.68], [1.567, 6.521, 16.542], [-2.183, 8.661, 18.152], [-2.173, 10.835, 19.668], [-0.281, 9.736, 16.528], [0.018, -0.001, 13.615], [-3.098, 0.002, 13.648], [-6.244, 0.0, 13.664], [-0.013, 3.252, 13.664], [-3.16, 3.255, 13.648], [-6.276, 3.252, 13.615], [-7.822, -1.617, 13.725], [-1.563, 1.63, 13.729], [-4.694, 1.623, 13.732], [-7.822, 1.618, 13.73], [-1.563, 4.874, 13.733], [-4.695, 4.881, 13.73], [-7.822, 1.626, 11.471], [-1.564, 4.877, 11.471], [-4.693, 4.877, 11.471], [-7.822, -1.626, 11.471], [-1.564, 1.626, 11.471], [-4.693, 1.626, 11.471], [-6.257, 3.252, 11.57], [0.0, 0.0, 11.57], [-3.129, 0.0, 11.57], [-6.257, 0.0, 11.57], [0.0, 3.252, 11.57], [-3.129, 3.252, 11.57], [-6.257, 0.0, 9.377], [0.0, 3.252, 9.377], [-3.129, 3.252, 9.377], [-6.257, 3.252, 9.377], [0.0, 0.0, 9.377], [-3.129, 0.0, 9.377], [-4.693, 1.626, 9.252], [-7.822, 1.626, 9.252], [-1.564, 4.877, 9.252], [-4.693, -1.626, 9.252], [-7.822, -1.626, 9.252], [-1.564, 1.626, 9.252], [-4.693, -1.626, 7.219], [-7.822, -1.626, 7.219], [-1.564, 1.626, 7.219], [-4.693, 1.626, 7.219], [-7.822, 1.626, 7.219], [-1.564, 4.877, 7.219], [-3.129, 0.0, 7.043], [-6.257, 0.0, 7.043], [0.0, 3.252, 7.043], [-3.129, 3.252, 7.043], [-6.257, 3.252, 7.043], [0.0, 0.0, 7.043]]}}, {"contact_thickness": "5 planes", "contact_strains": [0.0324, -0.0066], "area_A2": 61.04, "weight": 0.5, "values": {"electron_barrier_eV": 0.199, "hole_barrier_eV": 0.937, "work_function_of_slab_underside_eV": 3.694, "vacuum_level_change_on_adding_sheet_eV": 1.12, "rigid_work_of_separation_J_per_m2": 0.965, "spacing_between_outer_planes_A": 2.826}, "largest_force_eV_per_A": 0.034, "structure_from_learned_potential": {"cell_A": [[-0.0, 6.503, 0.0], [-9.386, -3.251, 0.0], [0.0, 0.0, 28.961]], "symbols": ["Hf", "Se", "Se", "Hf", "Se", "Se", "Hf", "Se", "Se", "Hf", "Se", "Se", "Hf", "Se", "Se", "Ta", "Ta", "Ta", "Ta", "Ta", "Ta", "C", "C", "C", "C", "C", "C", "Ta", "Ta", "Ta", "Ta", "Ta", "Ta", "C", "C", "C", "C", "C", "C", "Ta", "Ta", "Ta", "Ta", "Ta", "Ta", "C", "C", "C", "C", "C", "C", "Ta", "Ta", "Ta", "Ta", "Ta", "Ta", "C", "C", "C", "C", "C", "C", "Ta", "Ta", "Ta", "Ta", "Ta", "Ta", "C", "C", "C", "C", "C", "C"], "positions_A": [[-11.5, 2.179, 20.427], [-11.491, 4.357, 21.954], [-9.602, 3.262, 18.795], [-7.749, 2.185, 20.444], [-7.748, 4.368, 21.956], [-5.909, 3.264, 18.798], [-9.628, 5.438, 20.401], [-9.633, 7.596, 21.961], [-7.737, 6.534, 18.862], [-3.996, 2.179, 20.422], [-4.002, 4.353, 21.957], [-2.173, 3.277, 18.815], [-5.864, 5.436, 20.407], [-5.858, 7.598, 21.961], [-3.934, 6.526, 18.806], [-0.015, -0.0, 15.871], [-3.173, 0.002, 15.854], [-6.284, -0.002, 15.82], [0.018, 3.249, 15.817], [-3.082, 3.252, 15.846], [-6.231, 3.252, 15.869], [-7.822, -1.631, 16.003], [-1.567, 1.62, 16.004], [-4.694, 1.629, 16.0], [-7.823, 1.63, 15.997], [-1.563, 4.881, 15.998], [-4.69, 4.871, 16.004], [-7.822, 1.626, 13.7], [-1.564, 4.877, 13.7], [-4.693, 4.877, 13.7], [-7.822, -1.626, 13.7], [-1.564, 1.626, 13.7], [-4.693, 1.626, 13.7], [-6.257, 3.252, 13.758], [0.0, 0.0, 13.758], [-3.129, 0.0, 13.758], [-6.257, 0.0, 13.758], [0.0, 3.252, 13.758], [-3.129, 3.252, 13.758], [-6.257, 0.0, 11.515], [0.0, 3.252, 11.515], [-3.129, 3.252, 11.515], [-6.257, 3.252, 11.515], [0.0, 0.0, 11.515], [-3.129, 0.0, 11.515], [-4.693, 1.626, 11.511], [-7.822, 1.626, 11.511], [-1.564, 4.877, 11.511], [-4.693, -1.626, 11.511], [-7.822, -1.626, 11.511], [-1.564, 1.626, 11.511], [-4.693, -1.626, 9.344], [-7.822, -1.626, 9.344], [-1.564, 1.626, 9.344], [-4.693, 1.626, 9.344], [-7.822, 1.626, 9.344], [-1.564, 4.877, 9.344], [-3.129, 0.0, 9.265], [-6.257, 0.0, 9.265], [0.0, 3.252, 9.265], [-3.129, 3.252, 9.265], [-6.257, 3.252, 9.265], [0.0, 0.0, 9.265], [-3.129, 3.252, 7.209], [-6.257, 3.252, 7.209], [0.0, 0.0, 7.209], [-3.129, 0.0, 7.209], [-6.257, 0.0, 7.209], [0.0, 3.252, 7.209], [-1.564, 4.877, 7.0], [-4.693, -1.626, 7.0], [-7.822, -1.626, 7.0], [-1.564, 1.626, 7.0], [-4.693, 1.626, 7.0], [-7.822, 1.626, 7.0]]}, "structure_after_dft": {"cell_A": [[-0.0, 6.503, 0.0], [-9.386, -3.251, 0.0], [0.0, 0.0, 28.961]], "symbols": ["Hf", "Se", "Se", "Hf", "Se", "Se", "Hf", "Se", "Se", "Hf", "Se", "Se", "Hf", "Se", "Se", "Ta", "Ta", "Ta", "Ta", "Ta", "Ta", "C", "C", "C", "C", "C", "C", "Ta", "Ta", "Ta", "Ta", "Ta", "Ta", "C", "C", "C", "C", "C", "C", "Ta", "Ta", "Ta", "Ta", "Ta", "Ta", "C", "C", "C", "C", "C", "C", "Ta", "Ta", "Ta", "Ta", "Ta", "Ta", "C", "C", "C", "C", "C", "C", "Ta", "Ta", "Ta", "Ta", "Ta", "Ta", "C", "C", "C", "C", "C", "C"], "positions_A": [[-11.495, 2.159, 20.386], [-11.48, 4.336, 21.898], [-9.597, 3.231, 18.763], [-7.744, 2.161, 20.4], [-7.746, 4.346, 21.891], [-5.906, 3.237, 18.765], [-9.623, 5.417, 20.326], [-9.624, 7.556, 21.909], [-7.728, 6.522, 18.775], [-3.994, 2.158, 20.38], [-4.001, 4.33, 21.906], [-2.183, 3.26, 18.767], [-5.863, 5.414, 20.343], [-5.858, 7.563, 21.913], [-3.922, 6.504, 18.767], [-0.011, -0.001, 15.918], [-3.166, 0.003, 15.904], [-6.284, 0.0, 15.867], [0.016, 3.25, 15.859], [-3.09, 3.254, 15.896], [-6.237, 3.252, 15.917], [-7.822, -1.633, 15.988], [-1.562, 1.622, 15.991], [-4.695, 1.629, 15.99], [-7.822, 1.634, 15.984], [-1.562, 4.882, 15.987], [-4.694, 4.875, 15.991], [-7.822, 1.626, 13.761], [-1.564, 4.877, 13.761], [-4.693, 4.877, 13.761], [-7.822, -1.626, 13.761], [-1.564, 1.626, 13.761], [-4.693, 1.626, 13.761], [-6.257, 3.252, 13.763], [0.0, 0.0, 13.763], [-3.129, 0.0, 13.763], [-6.257, 0.0, 13.763], [0.0, 3.252, 13.763], [-3.129, 3.252, 13.763], [-6.257, 0.0, 11.537], [0.0, 3.252, 11.537], [-3.129, 3.252, 11.537], [-6.257, 3.252, 11.537], [0.0, 0.0, 11.537], [-3.129, 0.0, 11.537], [-4.693, 1.626, 11.542], [-7.822, 1.626, 11.542], [-1.564, 4.877, 11.542], [-4.693, -1.626, 11.542], [-7.822, -1.626, 11.542], [-1.564, 1.626, 11.542], [-4.693, -1.626, 9.338], [-7.822, -1.626, 9.338], [-1.564, 1.626, 9.338], [-4.693, 1.626, 9.338], [-7.822, 1.626, 9.338], [-1.564, 4.877, 9.338], [-3.129, 0.0, 9.312], [-6.257, 0.0, 9.312], [0.0, 3.252, 9.312], [-3.129, 3.252, 9.312], [-6.257, 3.252, 9.312], [0.0, 0.0, 9.312], [-3.129, 3.252, 7.231], [-6.257, 3.252, 7.231], [0.0, 0.0, 7.231], [-3.129, 0.0, 7.231], [-6.257, 0.0, 7.231], [0.0, 3.252, 7.231], [-1.564, 4.877, 7.05], [-4.693, -1.626, 7.05], [-7.822, -1.626, 7.05], [-1.564, 1.626, 7.05], [-4.693, 1.626, 7.05], [-7.822, 1.626, 7.05]]}}], "notes_on_the_results": {"known_limit": "For monolayer HfSe₂ on TaC(100), the barriers depend on where in the sheet its HSE06 edges are lined up. If r²SCAN+rVV10's potential is read at the face that is away from the contact, in place of the innermost atoms, the electron barrier is about 0.17 eV lower, and the hole barrier as much higher, which is 15% of the sheet's gap. Which reading is the better is untested here, so that is an uncertainty, and not a correction. Both come from the same runs of our DFT code, and differ because the contact doesn't shift the potential evenly through the sheet.", "notes": ["in the slab's own method the sheet's conduction edge lies at +0.02 eV from the Fermi level, so with 0.1 eV of smearing electrons enter that band and hold the Fermi level there; the electron barrier uses HSE06's edge with its spin–orbit shift, which lies at +0.17 eV from that one", "some of the sheet's atoms lie about a bond's length from the contact's, so mixed states may lie in its gap"]}, "run_times": ["starting structure from the learned potential PET-MAD, 2 runs (63 to 75 atoms): 40 to 45 s each on 16 vCPUs (AMD EPYC).", "r²SCAN+rVV10 relaxation in our DFT code, 2 runs (63 to 75 atoms): 332 to 442 s each on 16 vCPUs (AMD EPYC, Intel Xeon).", "r²SCAN+rVV10 single point in our DFT code (63 atoms): 168 s on 16 vCPUs (Intel Xeon).", "r²SCAN+rVV10 single points on the whole and its two parts in our DFT code, 2 runs (63 to 75 atoms): 155 to 180 s each on 16 vCPUs (AMD EPYC, Intel Xeon).", "r²SCAN+rVV10 single point in our DFT code (75 atoms): 169 s on 60 vCPUs (AMD EPYC)."]}